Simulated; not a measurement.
{"formula": "ZrRh3B", "space_group": "Pm-3m", "property": "electron–phonon coupling and superconductivity", "method": {"name": "An attempt at harmonic phonons and their coupling to the electrons by linear response in r²SCAN, without spin–orbit coupling, and then at the isotropic Eliashberg equations, with an assumed μ* of 0.13, the conventional value (arXiv:cond-mat/9604124), which we take at the phonons' root mean square energy", "program": "dft"}, "notes": ["The DFT code relaxed the crystal again in r²SCAN, where its volume is the same. Linear response gave its harmonic phonons and their coupling to the electrons, on a mesh that stands for a supercell 12 Å wide. The electrons' smearing of 0.4 eV, with which the phonons were calculated, can hide a weak charge-density wave. For the sums over the Fermi surface, the phonons and their coupling were interpolated onto a much denser mesh."], "caution": "Some of these results are doubtful; see the notes after them.", "values": {"electron_phonon_coupling_lambda": null, "superconducting_temperature_K": null}, "structure": {"cell": {"a": 4.11}, "sites": [["Zr", "1a", 0, 0, 0], ["Rh", "3c", 0, 0.5, 0.5], ["B", "1b", 0.5, 0.5, 0.5]], "relaxed_in": "r²SCAN", "starting_structure": "a calculated one from the Materials Project"}, "ground_state": {"method": "r²SCAN", "program": "dft", "energy_above_hull_meV_per_atom": 36, "magnetic_order": "none"}, "notes_on_the_results": {"notes": ["No value is given. It is a semimetal or a poor metal, with a plasma energy of 1.0 eV in r²SCAN, whose few carriers depend too much on the functional and the mesh.", "The run's numbers follow all the same. They may be far off.", "Coupling: λ = 0.02, with 0.02 states per eV per atom at r²SCAN's Fermi level. The phonons that couple have a logarithmic mean of 15.7 meV and a root mean square of 25.4 meV, so λ⟨ω²⟩ = 14 meV². That product goes inversely as the mass of the atoms that move, so it weighs light atoms most, and compares the strength of scattering only between crystals of like masses. The highest phonon is 85.4 meV.", "Phonons under 16.1 meV give half of λ. By wavevector, the 1% of the zone that couples most strongly gives half. The three lowest of the 15 branches give 32%. By the atoms that move, Zr gives 0.01, Rh gives 0.02 and B gives 0.00.", "Transition: the isotropic Eliashberg equations give none down to 0.1 K with an assumed repulsion of μ* = 0.13, or even 0.10.", "The coupling makes the electrons 1 + λ = 1.02 times as heavy, and with that their heat capacity over the temperature is γ = 0.20 mJ/(mol K²) per formula unit. The bands alone give a plasma energy of E = 1.0 eV and a Fermi speed of v = 0.55 × 10⁶ m/s, in the mean over directions. With no isotropic transition, no gap, penetration depth or coherence length is given.", "With an eighth of the points on the mesh for the Fermi surface, λ comes out 1% higher. The full mesh's density of states is within 3% of the converged one. The phonons' own mesh wasn't refined. The phonons were calculated directly at none of the wavevectors that would double the primitive cell, so an instability there could be missed. Correcting the interpolated phonons on a finer mesh of k-points moves λ by an estimated 31%, so it is rougher than usual."], "on_the_method": {"known_error": "In our tests on 39 superconductors it gave 0.3 to 5.5 times the measured transition temperature, and typically 1.3 times, on 20 its λ was typically 1.5 times the value inferred from experiment, and a few metals that hardly superconduct, or don't, got transitions of up to 12 K. Those runs had passed the checks that this one failed."}}, "run_times": {"this_property": ["r²SCAN single point, 2 runs (5 atoms): 2 s (128 k-points) and 6 s (1,372 k-points) on 4 vCPUs (Intel Xeon 6975P-C).", "r²SCAN relaxation (5 atoms, 9×9×9 k-mesh, 2 steps): 3 s on 4 vCPUs (AMD EPYC 9R45).", "r²SCAN DFPT electron–phonon coupling with its ground state, Boltzmann resistivity and Eliashberg equations (5 atoms, 9×9×9 k-mesh, 3×3×3 q-mesh, 24×24×24 fine k- and q-mesh): 6.8 min on 16 vCPUs (AMD EPYC).", "Together these used 1.8 vCPU-hours."]}}